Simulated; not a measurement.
{"formula": "Sc8TiGa2", "space_group": "C2/m", "property": "magnetic ground state among collinear orders", "method": {"name": "r²SCAN", "program": "dft", "known_error": "On metals with no moment on V to Ni or in an f shell in our tests, it told rightly whether a magnet has a net moment or is an antiferromagnet in 4 of 7, gave moments to 7 of 18 that have no magnetic order, and made weak magnets' moments several times too large. Its competing phases and elements may have used any of our builds. Put on one zero, their energies agreed within 0.13 meV per atom in nine of ten, but about one magnetic run in fifty ended in another state."}, "notes": ["The moments are spins alone, and a site's is that within a sphere whose radius is about 0.4 of its atom's shortest bond.", "A label such as Sc1 counts that element's sites, in the structure's order.", "r²SCAN can give a metal moments that are too large, or that the real one lacks, and can choose the wrong order."], "caution": "Some of these results are doubtful; see the notes after them.", "structure": {"cell": {"a": 14.83, "b": 4.795, "c": 7.632, "beta": 117.26}, "sites": [["Sc", "4i", 0.1045, 0, 0.4591], ["Sc", "4i", 0.1828, 0, 0.9511], ["Sc", "4i", 0.3531, 0, 0.794], ["Sc", "4i", 0.4446, 0, 0.27], ["Ti", "2a", 0, 0, 0], ["Ga", "4i", 0.2792, 0, 0.3597]], "relaxed_in": "r²SCAN", "starting_structure": "a calculated one from the Alexandria database"}, "values": {"magnetic_order": "antiferromagnetic", "kind_of_order_is_decided_in_this_method": true, "net_moment_μB_per_formula_unit": 0.0, "site_moments_μB": {"Sc1": [0.23, -0.23], "Sc3": [0.1, -0.1], "Sc4": [0.19, -0.19], "Ti": [1.33, -1.33]}, "list_of_orders": [{"order": "the ground state's order (spins opposed in none of the Ti–Ti pairs at 4.85 Å, none at 7.69 Å and all at 7.76 Å)", "energy_meV_per_magnetic_atom": -17.7}, {"order": "parallel spins", "energy_meV_per_magnetic_atom": 0}, {"order": "spins opposed in all of the Ti–Ti pairs at 4.85 Å, none at 7.69 Å and half at 7.76 Å", "energy_meV_per_magnetic_atom": 8.1}, {"order": "spins opposed in all of the Ti–Ti pairs at 4.85 Å, all at 7.69 Å and half at 7.76 Å", "energy_meV_per_magnetic_atom": 30}]}, "ground_state": {"method": "r²SCAN", "program": "dft", "energy_above_hull_meV_per_atom": 87}, "notes_on_the_results": {"notes": ["By their coarse meshes of k-points, the list's energies can be several meV off.", "Spins are parallel out to 7.63 Å, and opposed in all of the Ti–Ti pairs at 7.79 Å and in all at 8.19 Å. The spins form alternating (100) layers, 6.6 Å apart.", "This is the lowest state found from seven collinear starts. The list's distances and energies, per Ti, are from rougher runs with fewer k-points, on the structure relaxed from parallel spins. With the two compared states relaxed and with the full k-points, this state lies 26 meV per Ti below parallel spins. The list leaves out further states, from +60 up."]}}